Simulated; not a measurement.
{"formula": "NaBa2LaS4", "space_group": "P2/m", "property": "refractive index and optical absorption", "method": {"name": "r²SCAN+rVV10 by independent particles, moved to HSE06's gap, without excitons, local fields, phonons or spin–orbit coupling", "program": "dft", "known_error": "In our tests on 54 crystals with direct gaps over 1.2 eV, it missed the refractive index measured below the gap by 3% on average, while Abbe numbers were about a quarter too high, and absorption near the edge was often only half the measured."}, "notes": ["r²SCAN+rVV10 misplaces the f levels of La, so the transitions from or to them are unreliable.", "The onsets share the error of HSE06's gap. In our tests on 150 semiconductors to which it gave 1 to 4 eV, HSE06 missed the measured gap by 0.3 eV on average, and was up to about 1 eV too narrow in ionic ones.", "The remaining notes are on the crystal's structure and ground state.", "The gap in r²SCAN+rVV10 is typically 20 to 30% too narrow, by our tests."], "values": {"refractive_index_at_long_wavelengths": 2.19, "electronic_permittivity": 4.78, "refractive_index_at_589_nm": 2.31, "refractive_index_at_589_nm_by_polarisation": {"at 42° from a": 2.27, "along b": 2.29, "at 23° from c": 2.36}, "birefringence_at_long_wavelengths": 0.072, "birefringence_at_589_nm": 0.09, "abbe_number": null, "onset_of_direct_absorption_at_1_per_μm_eV": 3.07, "onset_above_band_gap_eV": 0.63, "onset_of_direct_absorption_at_10_per_μm_eV": 3.38, "direct_absorption_at_589_nm_per_μm": 0, "efficiency_of_an_ideal_solar_cell_0.5_μm_thick_by_direct_absorption_percent": 5.7}, "structure": {"cell": {"a": 7.427, "b": 4.364, "c": 7.501, "beta": 108.83}, "sites": [["Na", "1a", 0, 0, 0], ["Ba", "1f", 0, 0.5, 0.5], ["Ba", "1g", 0.5, 0, 0.5], ["La", "1e", 0.5, 0.5, 0], ["S", "2m", 0.2631, 0, 0.774], ["S", "2n", 0.2572, 0.5, 0.233]], "relaxed_in": "r²SCAN+rVV10", "starting_structure": "a calculated one from the Alexandria database"}, "ground_state": {"method": "r²SCAN+rVV10", "program": "dft", "energy_above_hull_meV_per_atom": 51, "magnetic_order": "none"}, "notes_on_the_results": {"notes": ["Every transition is moved up by 0.55 eV, which makes the least direct gap 2.46 eV, as in HSE06. The band gap in HSE06 is 2.43 eV, and without phonons nothing is absorbed between the two.", "The transition across r²SCAN+rVV10's least direct gap, at Γ, is weak: its Kane energy 2|p|²/m is 0.13 eV, as a mean over polarisations. That is summed over the 2 transitions within about 0.03 eV of the lowest. The first transition at that point whose mean Kane energy is 1 eV or more lies 0.77 eV higher.", "Direct absorption that is under 1 per μm, but can still matter in a thick piece, begins at the least direct gap of 2.46 eV.", "Some polarisation reaches 1 per μm at 2.98 eV, and at 3.20 eV all of them do, a spread of 0.21 eV. The first polarisation lies at 49° from c and the last at 19° from a, 80° apart.", "Up to 9 eV, the mean ε₂, smoothed by 0.1 eV, has a peak of 7.0 at 6.8 eV.", "The mean index rises by 0.1175 from 656 to 486 nm, for an Abbe number of 11.1, which doesn't count, since the crystal absorbs at or near those wavelengths.", "Sunlight (AM1.5G) offers 7.0 mA/cm² above the band gap of 2.43 eV, of which a film 500 nm thick on a mirror, with no reflection at its front, absorbs 2.9. With only the radiative loss of a perfect absorber with that gap, a film's efficiency would be 5.7%."]}, "run_times": {"this_property": ["HSE06 single point with band energies (8 atoms, 48 k-points, bands at 8 k-points): 24 s on 16 vCPUs (Intel Xeon).", "r²SCAN+rVV10 single point with independent-particle optics (8 atoms, 80 k-points, 96 bands, k·p interpolation between the k-points): 62 s on 4 vCPUs (Intel Xeon).", "r²SCAN+rVV10 single point with independent-particle optics (8 atoms, 80 k-points, 1 k-point for the optics, 38 empty bands): 41 s on 4 vCPUs (Intel Xeon).", "Together these used 13 vCPU-minutes."]}}